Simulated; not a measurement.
{"material": "amorphous Ga₂₃Te₇₇", "nominal_atomic_percent": {"Ga": 23.0, "Te": 77.0}, "how_its_cells_were_made": "A learned potential (a NEP) cooled 6 melts of about 100 atoms (starting temperature 1200 K) at 0.7 K/ps, under 0.3 GPa, and another, PET-MAD, annealed them. VASP, in r²SCAN+rVV10 without spin, then relaxed each glass's atoms and volume at 0 K. The melts were cooled under a load, which was chosen to bring six trial glasses near their measured densities. So fast a quench leaves more disorder than a real glass has, and the composition may really crystallise or unmix.", "cell": "Number 6 of 6. One cell's values scatter about the glass's.", "atoms_in_the_cell": {"Ga": 24, "Te": 79}, "structure": {"method": "A learned potential's quench, last relaxed in r²SCAN+rVV10 by our DFT code.", "cubic_cell_side_angstrom": 15.26, "positions_angstrom": {"Ga": [[10.39, 14.65, 6.45], [5.27, 1.82, 10.11], [10.74, 11.76, 11.59], [5.14, 14.67, 0.7], [11.29, 5.34, 13.37], [8.43, 13.34, 2.83], [12.82, 14.35, 9.69], [1.11, 10.52, 5.99], [9.25, 9.36, 2.55], [9.72, 8.59, 13.84], [3.28, 2.5, 6.77], [0.3, 1.87, 4.54], [3.66, 11.33, 0.9], [4.76, 9.59, 6.89], [2.39, 8.04, 2.8], [13.56, 6.45, 7.29], [7.24, 4.21, 8.0], [7.07, 6.69, 11.56], [3.66, 2.57, 13.6], [2.91, 5.71, 15.14], [6.8, 12.54, 7.04], [12.67, 14.93, 13.75], [12.98, 9.96, 5.14], [14.77, 12.29, 12.32]], "Te": [[11.14, 0.22, 0.68], [11.09, 9.22, 0.69], [7.17, 11.04, 2.62], [13.04, 10.46, 11.55], [2.88, 12.89, 14.06], [4.66, 1.69, 4.67], [1.49, 4.07, 5.55], [7.45, 8.66, 9.89], [10.5, 10.66, 4.57], [11.6, 3.12, 11.95], [10.05, 7.15, 6.69], [3.28, 8.19, 14.19], [11.0, 14.41, 11.68], [7.45, 0.37, 1.73], [5.16, 4.97, 0.96], [7.25, 10.11, 6.42], [11.01, 12.99, 2.44], [0.42, 7.89, 12.12], [10.18, 1.27, 8.32], [1.79, 10.96, 12.36], [13.74, 2.0, 13.32], [13.9, 8.08, 3.51], [3.02, 7.63, 9.8], [3.15, 4.06, 3.22], [1.63, 0.82, 7.85], [5.6, 9.61, 0.49], [8.37, 4.5, 10.49], [8.76, 0.34, 14.55], [0.7, 9.94, 8.5], [6.02, 0.33, 8.17], [11.37, 5.43, 8.37], [8.57, 2.98, 6.17], [3.3, 0.87, 11.59], [1.77, 15.09, 4.97], [8.14, 7.0, 2.88], [1.27, 5.83, 1.93], [8.03, 14.25, 5.32], [4.15, 13.22, 2.57], [14.15, 5.79, 10.89], [9.9, 11.18, 9.14], [1.57, 9.72, 0.96], [13.24, 9.06, 7.66], [7.58, 7.08, 14.13], [5.55, 13.74, 13.54], [9.4, 5.02, 15.21], [11.82, 12.73, 7.77], [15.2, 14.01, 10.45], [13.52, 5.62, 4.76], [6.58, 10.56, 11.77], [4.65, 3.96, 8.65], [0.93, 0.21, 0.73], [3.77, 10.32, 9.23], [6.48, 3.86, 4.57], [8.84, 11.07, 13.34], [14.74, 2.18, 2.05], [4.04, 7.2, 6.05], [10.84, 7.38, 11.81], [3.45, 1.45, 0.73], [7.36, 6.72, 7.23], [10.57, 5.97, 3.79], [7.81, 13.59, 9.2], [13.16, 2.21, 5.78], [6.11, 3.37, 14.07], [4.89, 8.07, 3.44], [13.63, 8.64, 13.82], [3.49, 11.23, 5.28], [1.68, 4.18, 13.45], [7.47, 2.08, 11.52], [4.28, 13.29, 7.18], [13.42, 5.68, 14.93], [12.0, 15.2, 4.42], [0.29, 5.29, 8.58], [12.92, 1.62, 8.61], [1.5, 2.52, 10.25], [4.44, 6.38, 11.85], [14.04, 12.98, 14.72], [14.63, 11.88, 4.69], [1.16, 7.95, 5.13], [11.79, 4.39, 1.59]]}}, "density": {"method": "The volume that VASP's r²SCAN+rVV10 gave after the learned potential's quench.", "known_error": "It was about 4% under the measured density in 32 chalcogenide glasses and films.", "g_per_cm3": 5.49}, "thermal_conductivity": {"method": "Calculated by the harmonic theory of Allen and Feldman, in r²SCAN+rVV10 without spin, by our plane-wave PAW DFT code. That relaxed the cell's atoms again at its volume, to 0.003 eV/Å, and found its force constants by perturbation theory, at 420 eV and Γ. They were interpolated to 4×4×4 wavevectors. The long-ranged forces of the Born charges are left out in this cell, where the filled and empty levels at that k-point, which may be a defect's, lie within 0.5 eV, and the levels there are smeared by 0.05 eV. A mode's diffusivity sums its couplings to the others by the heat flux, and we gave that sum's delta function a Gaussian's standard deviation of 0.27 meV, which is four spacings of the lower half of the modes. The modes have Bose–Einstein statistics, and the structure is frozen at every temperature. Anharmonicity, the long free paths of sound waves, any electrons' heat and a film's interfaces are left out.", "known_error": "It usually reads low, and it failed its check on changes. For about 35 chalcogenide glasses and films at room temperature, it gave a median of about 0.75 of the measured value, and 0.6 to 1.15 for eight in ten. Most bulk selenides read about 0.7, as did Ge₂Sb₂Te₅, the best-measured film, while one laboratory's films and two Te-rich glasses mostly read high. It followed the changes among bulk Ge–Ga–Se glasses, but among like tellurides it did worse than assuming none. Other temperatures are unchecked, and many such glasses soften or crystallise below 600 K.", "at_300_k_w_per_m_k": 0.121, "along_x_y_and_z_at_300_k_w_per_m_k": [0.122, 0.113, 0.128], "by_temperature_w_per_m_k": {"100 K": 0.114, "150 K": 0.118, "200 K": 0.12, "250 K": 0.12, "300 K": 0.121, "400 K": 0.121, "500 K": 0.122, "600 K": 0.122}}, "run_times": ["r²SCAN+rVV10 relaxation, perturbation theory and Allen–Feldman sums in our DFT code (103 atoms): 5,606 s on 16 vCPUs (AMD EPYC)."]}